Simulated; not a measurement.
{"formula": "LaMgSn2", "space_group": "P4/mmm", "property": "Mössbauer parameters", "of": {"nucleus": "119Sn"}, "method": {"name": "r²SCAN", "program": "dft", "known_error": "In our tests its isomer shifts missed 27 measured ones by 0.12 mm/s on average, and its splittings were typically a quarter off, and too large for tin(II)."}, "notes": ["The parameters are for atoms at rest. Velocities are for the γ ray of 23.87 keV. The splitting has the sign of eQVzz, for the excited level's tabulated quadrupole moment Q of −132 mb (Stone, IAEA, INDC(NDS)-0833, 2021).", "The isomer shift is against CaSnO₃ or SnO₂, from the density at the nucleus by a straight line that is fitted to the measured shifts of 27 sites. How well it ranks similar crystals hasn't been tested.", "Spin–orbit coupling is left out, which can move the gradients at and beside Sn. In our tests it moved some heavy elements' by next to nothing, and Bi's in Bi₂Se₃ by over half.", "Where the asymmetry is near 1, the signs and Vzz's axis say little."], "caution": "The crystal's structure or ground state is in some doubt; see the notes after the results.", "values": {"sites": {"Sn": {"isomer_shift_mm_per_s": 2.29, "quadrupole_splitting_mm_per_s": 1.75, "Vzz_1e21_V_per_m2": 18.3, "asymmetry": 0.98}}}, "structure": {"cell": {"a": 4.877, "c": 4.537}, "sites": [["La", "1a", 0, 0, 0], ["Mg", "1c", 0.5, 0.5, 0], ["Sn", "2e", 0, 0.5, 0.5]], "relaxed_in": "r²SCAN", "starting_structure": "a calculated one from the Alexandria database"}, "ground_state": {"method": "r²SCAN", "program": "dft", "energy_above_hull_meV_per_atom": 63, "magnetic_order": "none"}, "notes_on_the_results": {"notes": ["At Sn the asymmetry is so near 1 that the quadrupole splitting and Vzz have no sign.", "By Löwdin's projections, Sn's valence shell holds 1.54 s and 2.93 p electrons, of which the p orbital along the axis of Vzz holds 1.17 electrons, and the two across it 0.88 each on average. These counts move charge from anions to cations, so they compare only between sites with like neighbours, and to about 0.03 electron. In our tests such counts followed large changes of a gradient, but not always those of about 10%. In a few test crystals an s electron was worth about +3.6 mm/s of shift, and a p electron −0.4.", "The remaining notes are on the crystal's structure and ground state.", "Another structure of this formula, one from OQMD in space group I-42m, lies 51 meV per atom below the crystal."]}, "run_times": {"this_property": ["r²SCAN single point with electric field gradients (4 atoms, 9,248 k-points): 20 s on 16 vCPUs (Intel Xeon).", "r²SCAN single point with electric field gradients (4 atoms, 3,600 k-points): 27 s on 4 vCPUs (Intel Xeon).", "r²SCAN single point (4 atoms, 1,960 k-points): 36 s on 4 vCPUs (Intel Xeon).", "Together these used 9.5 vCPU-minutes."]}}